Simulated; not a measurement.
{"formula": "MoMn2", "space_group": "Fd-3m", "property": "relaxed structure and formation energy", "method": {"name": "r²SCAN", "program": "dft", "known_error": "On magnetic metals in our tests, it missed measured formation enthalpies by 0.08 eV per atom and volumes by 2% on average. Its competing phases and elements may have used any of our builds. Put on one zero, their energies agreed within 0.13 meV per atom in nine of ten, but about one magnetic run in fifty ended in another state."}, "notes": ["A learned potential took the relaxation's first steps, and DFT finished it. No distortion of lower symmetry was looked for, except any that an order of spins or orbitals brings, so the crystal may be unstable against one.", "The hull is built from a list of measured and predicted phases of these elements, in the same method. Most of those were relaxed by a learned potential and then loosely by DFT, which in a few left the potential's cell as it was.", "In our tests the cohesive energies of 22 transition metals missed by 0.4 eV per atom on average, and a compound carries its elements' errors in proportion.", "The states at the Fermi level are averaged over about 0.1 eV.", "The formation energy is relative to bcc Mo and antiferromagnetic δ-Mn (lower in r²SCAN than its usual form).", "r²SCAN can give a metal moments that are too large, or that the real one lacks, and can choose the wrong order."], "caution": "Some of these results are doubtful; see the notes after them.", "structure": {"origin_choice": 2, "cell": {"a": 6.901}, "sites": [["Mo", "8a", 0.125, 0.125, 0.125], ["Mn", "16d", 0.5, 0.5, 0.5]], "relaxed_in": "r²SCAN", "before_relaxation": {"source": "a calculated one from the Open Quantum Materials Database", "space_group": "Fd-3m", "origin_choice": 2, "cell": {"a": 6.649}, "sites": [["Mo", "8a", 0.125, 0.125, 0.125], ["Mn", "16d", 0.5, 0.5, 0.5]]}}, "values": {"formation_energy_eV_per_atom": 0.128, "energy_above_hull_meV_per_atom": 128, "cohesive_energy_eV_per_atom": 3.9, "band_gap_eV": 0.0, "states_at_fermi_level_per_eV_per_atom": 0.66, "unenhanced_sommerfeld_coefficient_mJ_per_K2_per_mol_of_atoms": 1.55, "density_g_per_cm3": 8.32, "volume_Å3_per_atom": 13.69, "magnetic_order": "antiferromagnetic", "kind_of_order_is_decided_in_this_method": true, "net_moment_μB_per_formula_unit": 0.0, "dimensions_of_bonding": 3, "is_polar": false, "nearest_neighbours_Å": {"Mn–Mn": 2.44, "Mo–Mn": 2.86}, "neighbours": {"Mo": "12 Mn at 2.86 Å and 4 Mo at 2.99 Å", "Mn": "6 Mn at 2.44 Å and 6 Mo at 2.86 Å [icosahedron]"}, "lowest_mixture_of_other_formulas": [{"formula": "Mn", "share_of_atoms": 0.667}, {"formula": "Mo", "share_of_atoms": 0.333}], "energy_above_that_mixture_meV_per_atom": 128}, "notes_on_the_results": {"notes": ["Another structure of this formula, one built by analogy with a form of MoFe₂, in space group P6_3/mmc, lies 29 meV per atom below the crystal. That structure has a formation energy of 0.099 eV per atom and 13.6 Å³ per atom, and is listed with 12 atoms in its primitive cell. On its own mesh of k-points, that structure's gap is zero in r²SCAN.", "In its magnetic order, a distortion strains the crystal by up to 0.5% and shifts atoms by up to 0.06 Å, which is averaged out in the structure that is given."]}, "run_times": {"relaxation_and_ground_state": ["The learned potential PET-OMat, first guess at the structure, which DFT may not use (6 atoms): 9 s on 4 vCPUs (AMD EPYC).", "r²SCAN single point, 7 runs (6 atoms, spin-polarised): from 8 s (7×7×7 k-mesh, light settings) to 37 s (5×5×5 k-mesh) on 4 vCPUs (AMD EPYC), summing to 1.7 min.", "r²SCAN relaxation, 2 runs (6 atoms, 8×8×8 k-mesh, spin-polarised): 15 s (5 steps) and 19 s (10 steps) on 4 vCPUs (AMD EPYC).", "r²SCAN relaxation, 3 runs (spin-polarised): from 11 s (6 atoms, 8×8×8 k-mesh, 7 steps) to 34 s (12 atoms, 216 k-points, 10 steps) on 16 vCPUs (AMD EPYC), summing to 65 s.", "r²SCAN single point, 22 runs: from 4 s (6 atoms, 432 k-points, light settings) to 41 s (12 atoms, 256 k-points, spin-polarised, light settings) on 4 vCPUs (AMD EPYC), summing to 6.2 min.", "r²SCAN single point (12 atoms, 490 k-points, spin-polarised): 15 s on 16 vCPUs (AMD EPYC).", "r²SCAN single point with band energies (12 atoms, 490 k-points, bands at 129 k-points, spin-polarised): 27 s on 16 vCPUs (AMD EPYC).", "Together these used 63 vCPU-minutes."]}}